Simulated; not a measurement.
{"material": "Hf2InC", "space_group": "P6_3/mmc (194)", "method": "Plane-wave PAW DFT in our DFT code, on a perfect, fully ordered crystal, which may really be disordered, or stable only at another pressure or temperature. The main method, r²SCAN, relaxed it at 0 K within its space group, and searched its primitive cell for a lower electronic or magnetic state. Its Fermi surface is in r²SCAN, PBEsol, LAK (the meta-GGA of Lebeda, Aschebrock and Kümmel), HSE06 and r²SCAN with spin–orbit coupling, all from that structure and any moments, with no further search. Spin–orbit coupling is left out unless it's named. The interpolated bands were cut into sheets at a row of energies, for a thermal mean at 295 K, and Chambers's formula was summed over the electrons' semiclassical orbits on them, without magnetic breakdown. Except in any section on phonons, the scattering isn't calculated. Every state is assumed to have either the same mean free path λ or the same relaxation time, whose size then cancels from the weak-field Hall coefficient.", "definitions": "The Hall tensor R is that of E = (R B) × J, and is negative for electrons. Its mean is a third of its trace. The Hall density is 1/|eR|, from that mean, and counts the carriers only for a single round pocket. ρλ is the resistivity times an equal path, and its mean is that of the mean conductivity. The Hall mobility is the size of the mean R over the mean resistivity, so in an anisotropic metal it mixes directions. It's left out where the anisotropy is extreme, or puts it above the mobility for every choice of axes. The ballistic conductance is per area of the named plane. x lies along a, y in the plane of a and b, and z at right angles to both.", "tests": "Our tests, as shares of a Hall tensor's largest component (or of 0.5e-10 m³/C, if that is more), for assumed scattering: in the main method, finer meshes and sheets moved about 4,000 metals' tensors at 0 K by a median 0.3%, about one in 100 by over 10%, and the worst by 56%. Our own sum over the triangles stands in for the orbits where the usual sheets failed, where ρλ differs over tenfold between directions, or where the tensors at 0 and 295 K lie very far apart. In PBEsol, VASP with BoltzTraP2 repeated 131 cells of up to 8 atoms within a median 2.5% for equal paths and 5% for equal times, though a tenth were over about 20% off, and the worst 73%. The finer settings moved the mean transverse magnetoresistance at 100 T nm by a median 0.3% of itself and up to 20%, where it's over 0.001%. HSE06's k-mesh is twice as coarse as the others', and neither it nor the phonons' meshes were tested.", "lab_check": "Our Hall coefficients missed their lab check, which was fixed beforehand for equal paths. In 15 nonmagnetic compounds at room temperature, two of them silicides and none an aluminide, the main method's differed from the measured ones by a median 59%, with one sign wrong, and 5 of 14 elements' signs were wrong too. For equal times the compounds' differed by 57%, with no sign wrong. With the phonons' own scattering they differed by 39%, with no sign wrong, in the 14 that gave a value. Most of the measurements are of films or were read off figures, and three doubtful ones were left out. Other studies of three of our worst misses, which we looked for only afterwards, differ from those used by up to tenfold and lie nearer to ours, so these figures may overstate our errors up to twofold.", "series": ["Crystals in P6_3/mmc with 2 C, 2 In and 4 X in the primitive cell: Hall coefficients", "Crystals in P6_3/mmc with 2 C, 4 Hf and 2 X in the primitive cell: Hall coefficients"], "doubts": ["Some of these results are doubtful; see the notes after them."], "with_the_phonons'_scattering": {"method": "The linearised Boltzmann equation was solved at 295 K, at each functional's own 0 K lattice and without spin–orbit coupling, with harmonic phonons and their couplings from density-functional perturbation theory. It leaves out thermal expansion, anharmonicity, defects and all other scattering. The mean free path is ρλ over the resistivity, averaged over three axes.", "by_method": {"r²SCAN": {"Hall_coefficient_1e-10_m3_C": {"field along a": -1.33, "field along c": 1.95, "mean": -0.238}, "resistivity_uohm_cm": {"along a": 9.02, "along c": 44.1, "mean": 12.3}, "mean_free_path_nm": 16.2, "Hall_mobility_cm2_V_s": 1.9, "cell_lengths_A": [3.315, 3.315, 14.792]}}, "the_resistivity's_lab_check": "This method missed its lab check. At room temperature the main method differed from the measured phonon-limited resistivities of 10 compounds by a factor of 1.6 on average (7 too low). Studies of one compound can differ by 70%. It differed from 16 less certain values, most of which include defects' resistance, by a factor of 1.9 on average (15 too low)."}, "Hall_coefficient_at_295_K_for_assumed_scattering_1e-10_m3_C": {"r²SCAN": {"equal_mean_free_paths": {"field along a": -0.474, "field along c": 3.47, "mean": 0.84}, "equal_relaxation_times": {"field along a": -4.88, "field along c": 1.8, "mean": -2.65}}, "PBEsol": {"equal_mean_free_paths": {"field along a": 0.66, "field along c": 3.81, "mean": 1.71}, "equal_relaxation_times": {"field along a": -3.49, "field along c": 2.08, "mean": -1.64}}, "LAK": {"equal_mean_free_paths": {"field along a": -0.921, "field along c": 3.12, "mean": 0.426}, "equal_relaxation_times": {"field along a": -5.45, "field along c": 1.64, "mean": -3.09}}, "HSE06": {"equal_mean_free_paths": {"field along a": -0.283, "field along c": 3.53, "mean": 0.988}, "equal_relaxation_times": {"field along a": -4.92, "field along c": 1.87, "mean": -2.66}}, "r²SCAN with spin–orbit coupling": {"equal_mean_free_paths": {"field along a": -1.08, "field along c": 3.43, "mean": 0.426}, "equal_relaxation_times": {"field along a": -2.84, "field along c": 1.85, "mean": -1.28}}}, "its_mean_for_equal_paths": {"sign": "All 5 methods with a value have it positive, though they share that assumption.", "range_across_methods_1e-10_m3_C": 1.28, "as_percent_of_their_mean_size": 150.0, "equal_times_give_the_opposite_sign_in": ["r²SCAN", "PBEsol", "LAK", "HSE06", "r²SCAN with spin–orbit coupling"]}, "by_band_in_r²SCAN_for_equal_paths": {"about": "The bands near the Fermi level, upwards in energy, but for those with next to no part. Two that a screw axis sticks together on a face of the zone count as one.", "bands": [{"percent_of_the_conductivity": 29.5, "part_of_the_mean_Hall_coefficient_1e-10_m3_C": 0.638}, {"percent_of_the_conductivity": 60.5, "part_of_the_mean_Hall_coefficient_1e-10_m3_C": 5.35}, {"percent_of_the_conductivity": 10.0, "part_of_the_mean_Hall_coefficient_1e-10_m3_C": -5.15}]}, "magnetoresistance": {"about": "The rise of the resistivity in a field, in % and to no finer than 0.001, for equal paths. It depends only on the field times the path. A mean is over fields and currents along x, y and z. These values have no lab check.", "transverse_mean": {"r²SCAN": {"100 T nm": 1.5, "1000 T nm": 53.0}, "PBEsol": {"100 T nm": 1.3, "1000 T nm": 51.0}, "LAK": {"100 T nm": 1.3, "1000 T nm": 45.0}, "HSE06": {"100 T nm": 1.3, "1000 T nm": 48.0}, "r²SCAN with spin–orbit coupling": {"100 T nm": 2.0, "1000 T nm": 71.0}}, "longitudinal_mean": {"r²SCAN": {"100 T nm": 0.29, "1000 T nm": 5.7}, "PBEsol": {"100 T nm": 0.23, "1000 T nm": 4.7}, "LAK": {"100 T nm": 0.3, "1000 T nm": 5.5}, "HSE06": {"100 T nm": 0.25, "1000 T nm": 4.8}, "r²SCAN with spin–orbit coupling": {"100 T nm": 0.27, "1000 T nm": 5.2}}, "in_r²SCAN_at_100_T_nm": {"field along x": {"current along x": 0.17, "current along y": 0.54, "current along z": 3.6}, "field along y": {"current along x": 0.54, "current along y": 0.17, "current along z": 3.6}, "field along z": {"current along x": 0.46, "current along y": 0.46, "current along z": 0.54}}}, "Fermi_surface": {"r²SCAN": {"rho_lambda_1e-16_ohm_m2": {"along a": 15.2, "along c": 64.3, "mean": 20.4}, "mean_speed_1e5_m_s": 7.33, "ballistic_conductance_1e15_S_m2": {"(0001)": 0.147, "(10-10)": 0.442, "(11-20)": 0.421, "(10-11)": 0.437}}, "PBEsol": {"rho_lambda_1e-16_ohm_m2": {"along a": 15.4, "along c": 64.5, "mean": 20.7}, "mean_speed_1e5_m_s": 6.8, "ballistic_conductance_1e15_S_m2": {"(0001)": 0.15, "(10-10)": 0.438, "(11-20)": 0.415, "(10-11)": 0.434}}, "LAK": {"rho_lambda_1e-16_ohm_m2": {"along a": 15.1, "along c": 61.0, "mean": 20.1}, "mean_speed_1e5_m_s": 7.68, "ballistic_conductance_1e15_S_m2": {"(0001)": 0.149, "(10-10)": 0.446, "(11-20)": 0.425, "(10-11)": 0.442}}, "HSE06": {"rho_lambda_1e-16_ohm_m2": {"along a": 15.3, "along c": 65.3, "mean": 20.6}, "mean_speed_1e5_m_s": 8.35, "ballistic_conductance_1e15_S_m2": {"(0001)": 0.145, "(10-10)": 0.439, "(11-20)": 0.417, "(10-11)": 0.435}}, "r²SCAN with spin–orbit coupling": {"rho_lambda_1e-16_ohm_m2": {"along a": 15.3, "along c": 71.5, "mean": 20.8}, "mean_speed_1e5_m_s": 7.18, "ballistic_conductance_1e15_S_m2": {"(0001)": 0.136, "(10-10)": 0.439, "(11-20)": 0.417, "(10-11)": 0.434}}}, "at_0_K": {"Hall_coefficient_1e-10_m3_C": {"r²SCAN": {"equal_mean_free_paths": {"field along a": 0.313, "field along c": 3.55, "mean": 1.39}, "equal_relaxation_times": {"field along a": -4.97, "field along c": 1.85, "mean": -2.7}}}, "largest_change_of_a_component_with_finer_meshes_and_sheets_in_r²SCAN": {"equal_mean_free_paths": {"1e-10_m3_C": 0.12, "percent_of_the_largest_component": 3.4}, "equal_relaxation_times": {"1e-10_m3_C": 0.019, "percent_of_the_largest_component": 0.4}}}, "copper_calculated_likewise": {"Hall_coefficient_at_295_K_1e-10_m3_C": {"with_the_phonons'_scattering": {"r²SCAN": -0.399, "PBEsol": -0.389, "RPBE": -0.477}, "equal_mean_free_paths": {"r²SCAN": -0.357, "PBEsol": -0.358, "LAK": -0.35, "HSE06": -0.375}, "equal_relaxation_times": {"r²SCAN": -0.452, "PBEsol": -0.453, "LAK": -0.444, "HSE06": -0.472}}, "transverse_magnetoresistance_at_100_T_nm_percent": {"r²SCAN": 0.027, "PBEsol": 0.027, "LAK": 0.027, "HSE06": 0.028}}, "structure_in_r²SCAN": {"conventional_cell": {"lengths_A": [3.3145, 3.3145, 14.7922], "angles_deg": [90.0, 90.0, 120.0]}, "primitive_vectors_A": [[3.3145, 0.0, 0.0], [-1.6573, 2.8705, 0.0], [0.0, 0.0, 14.7922]], "fractional_sites": [["Hf", 0.3333, 0.6667, 0.5823], ["Hf", 0.6667, 0.3333, 0.0823], ["Hf", 0.6667, 0.3333, 0.4177], ["Hf", 0.3333, 0.6667, 0.9177], ["In", 0.3333, 0.6667, 0.25], ["In", 0.6667, 0.3333, 0.75], ["C", 0.0, 0.0, 0.0], ["C", 0.0, 0.0, 0.5]]}, "notes_on_the_results": {"doubts": ["In HSE06 the program warned of a possible lower state, with a gap or unpaired spins, though true metals can get that warning too. None was searched for.", "The mean Hall coefficient's sign depends on the scattering: r²SCAN's for equal paths is the opposite of that for equal times and the phonons' own scattering in r²SCAN, and so may be wrong.", "In r²SCAN its bands' parts of the mean Hall coefficient for equal paths nearly cancel, so unequal scattering could change even its sign.", "In r²SCAN its ρλ differs 4.2-fold between directions, so a polycrystal's Hall coefficient can lie far from this mean."]}, "run_times": ["r²SCAN relaxation of the crystal, with a search for lower electronic states, in our DFT code (8 atoms): 59 s on 32 vCPUs (AMD EPYC).", "r²SCAN Fermi sheets at 295 K, with their orbits in a magnetic field, in our DFT code (8 atoms): 172 s on 16 vCPUs (Intel Xeon).", "r²SCAN Fermi sheets at 0 K, with their orbits in a magnetic field, in our DFT code, 2 runs (8 atoms): 16 to 28 s each on 16 vCPUs (AMD EPYC).", "PBEsol Fermi sheets at 295 K, with their orbits in a magnetic field, in our DFT code (8 atoms): 127 s on 16 vCPUs (Intel Xeon).", "LAK Fermi sheets at 295 K, with their orbits in a magnetic field, in our DFT code (8 atoms): 114 s on 16 vCPUs (Intel Xeon).", "HSE06 Fermi sheets at 295 K, with their orbits in a magnetic field, in our DFT code (8 atoms): 224 s on 16 vCPUs (Intel Xeon).", "r²SCAN with spin–orbit coupling Fermi sheets at 295 K, with their orbits in a magnetic field, in our DFT code (8 atoms): 142 s on 16 vCPUs (Intel Xeon).", "r²SCAN phonons and their Hall coefficient, in our DFT code (8 atoms): 1,509 s on 32 vCPUs (Intel Xeon)."]}